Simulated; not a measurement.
{"formula": "CrV3O10", "space_group": "P-4m2", "property": "Bader charges", "method": {"name": "r²SCAN+U+rVV10 (U = 1 eV on Cr and 1 eV on V), with Bader's analysis of the density", "program": "our DFT code", "known_error": "In our tests on over 100 crystals, our DFT code's and VASP's mean charges of an element differed by 0.01 e in the median, and by about 0.3 e at most, in perchlorates, where our DFT code's match a calculation with all the electrons."}, "notes": ["Sites are numbered by element in the order of the structure's list, and are given only where an element's atoms differ by 0.05 e or more.", "A Bader charge is not an oxidation state: in a salt it's usually smaller, and in an alloy it also counts how the atoms share the space.", "Our own script averages the atoms' charges, and gives any maximum of the density on a bond between two like atoms of a non-metal or metalloid to those atoms.", "Electrons between the atoms, as in an electride, count as an atom's unless the density has a maximum there.", "The remaining notes are on the crystal's structure and ground state.", "r²SCAN+U+rVV10 can choose the wrong magnetic order, or give one to a crystal that really has none."], "caution": "The crystal's structure or ground state is in some doubt; see the notes after the results.", "structure": {"cell": {"a": 6.481, "c": 4.084}, "sites": [["Cr", "1a", 0, 0, 0], ["V", "1b", 0.5, 0.5, 0], ["V", "2g", 0, 0.5, 0.1415], ["O", "2g", 0, 0.5, 0.7526], ["O", "4j", 0.2114, 0, 0.7663], ["O", "4k", 0.2821, 0.5, 0.2365]], "relaxed_in": "r²SCAN+U+rVV10 (U = 1 eV on Cr and 1 eV on V)", "starting_structure": "a calculated one from the Alexandria database"}, "values": {"mean_charges_e": {"Cr": 2.18, "V": 2.33, "O": -0.92}, "charges_of_unlike_sites_e": {"O1": -0.78, "O2": -0.91, "O3": -0.99}, "mean_basin_volumes_Å3": {"Cr": 7.3, "V": 6.9, "O": 14.4}}, "ground_state": {"method": "r²SCAN+U+rVV10", "program": "our DFT code", "energy_above_hull_meV_per_atom": 84, "magnetic_order": "ferromagnetic"}, "notes_on_the_results": {"notes": ["The remaining notes are on the crystal's structure and ground state.", "Another structure of this formula, one from the Materials Project in space group I-42m, lies 13 meV per atom below the crystal.", "The Cr ions lie on a symmetry axis and, by a rough count from the net moment, may have their d level partly filled. Uniform strains that split it led to no clearly lower state, but no run started from a Jahn–Teller distortion that alternates from ion to ion. So r²SCAN+U+rVV10 could have missed a gap that needs such a distortion, or an order of the orbitals or charges.", "The ground state's Fermi level lies about 0.6 eV above a gap of about 0.7 eV, with 1 electron between them for every 14 atoms.", "The crystal comes out as a metal with its U, which suits insulators: a U favours moments, and an order of charges or orbitals that would open a gap can be missed."]}, "run_times": {"this_property": ["Our DFT code, r²SCAN+U+rVV10 single point with Bader charges (14 atoms, 504 k-points, spin-polarised): 38 s on 16 vCPUs (AMD EPYC)."]}}